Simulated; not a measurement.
{"formula": "TiGe2", "space_group": "Fddd", "property": "dilute substitutional solute", "of": {"solute": "Mg"}, "method": {"name": "r²SCAN supercell, relaxed in a fixed cell and corrected for its strain", "program": "dft", "known_error": "In pure non-magnetic metals, plain r²SCAN missed 22 measured heats of solution by 0.13 eV on average and up to 0.5, 32 changes of volume by 0.6 Å³ and up to 3.8, with transition metals' the worst, and 18 bindings with a vacancy by 0.07 eV and up to 0.2, and all three heats at saturation were 0.3 to 0.7 eV too high; no compound was checked."}, "notes": ["One atom of Mg took the place of one of Ge or Ti in a supercell of 48 atoms that repeats every 10.0 Å, and the atoms were relaxed in the fixed cell. Each of two unlike sites was calculated.", "No site between the atoms was calculated. Each relaxation kept its starting symmetry, so a lower form with less would have been missed. Zero-point motion and the entropy of vibrations are left out.", "The remaining notes are on the crystal's structure and ground state.", "A real form can lie above another if it is made at high pressure or temperature. DFT can also misrank two forms, as r²SCAN puts rutile above anatase, and hcp Co above bcc."], "caution": "The crystal's structure or ground state is in some doubt; see the notes after the results.", "structure": {"origin_choice": 2, "cell": {"a": 5.031, "b": 8.618, "c": 8.755}, "sites": [["Ti", "8a", 0.125, 0.125, 0.125], ["Ge", "16f", 0.125, 0.4572, 0.125]], "relaxed_in": "r²SCAN", "starting_structure": "a calculated one from the Materials Project"}, "values": {"replaces": "Ge", "heat_of_solution_from_its_element_eV": 0.57, "chemical_potential_of_the_replaced_atom_for_that_heat_from_its_element_eV": 0.0, "heat_of_solution_at_saturation_eV": 1.1, "change_of_volume_Å3_per_solute_atom": 5.6}, "ground_state": {"method": "r²SCAN", "program": "dft", "energy_above_hull_meV_per_atom": 48, "magnetic_order": "none"}, "notes_on_the_results": {"notes": ["Its heat of solution on Ge is 0.57 eV, counted from hcp Mg (space group P6_3/mmc). That is for the growth of the host that favours the solute most, with a chemical potential, counted from the element at 0 K, of 0.00 eV for Ge, in equilibrium with solid Ti₅Ge₄ from the Materials Project. It would be 1.05 eV on Ti, in the growth that favours each. At saturation the heat on Ge is 1.10 eV, with chemical potentials, counted from the elements at 0 K, of −0.53 eV for Mg and 0.00 eV for Ge, in equilibrium with solid Ti₅Ge₄ from the Materials Project and solid Mg₂Ge from the Materials Project. The higher that is, the less dissolves. The host lies 48 meV per atom above its competing phases, which set the chemical potentials. Its own atoms' are on average that much higher, and one element's may be several times that, which would shift the heats.", "Relaxing moves the nearest atoms: 5 Ti by 0.10 Å outwards on average; 5 Ge by between 0.12 Å inwards and 0.02 Å outwards. By the cell's stress and the host's bulk modulus, each atom of Mg would swell the crystal by 5.6 Å³, or 35% of a mean atom's volume. For the fixed cell's strain, 0.01 eV has been taken off its energy there. No moment was put on the solute.", "The remaining notes are on the crystal's structure and ground state.", "Another structure of this formula, one built by analogy with a form of HfGe₂, in space group Cmcm, lies 10 meV per atom below the crystal."]}, "run_times": {"this_property": ["Choice of a supercell: 3 s on 16 vCPUs (AMD EPYC).", "r²SCAN single point, 3 runs (6 atoms, 12×12×12 k-mesh): 22 to 30 s each on 4 vCPUs (AMD EPYC), summing to 79 s.", "r²SCAN single point, 4 runs (48 atoms): from 67 s (3×3×3 k-mesh, spin-polarised) to 2.9 min (6×6×6 k-mesh) on 16 vCPUs (AMD EPYC), summing to 7.5 min.", "r²SCAN relaxation in a fixed cell, 4 runs (48 atoms, 3×3×3 k-mesh): from 40 s (5 steps) to 60 s (4 steps) on 16 vCPUs (AMD EPYC), summing to 3.4 min.", "Together these used 3.0 vCPU-hours.", "Its runs, timed or not, include those on the perfect crystal, but not any shared ones behind its elements' energies and its competing phases."]}}